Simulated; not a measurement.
{"formula": "Sr2BN2I", "space_group": "P2_1/m", "property": "surface energy and band edges", "of": {"face": "(2 1 0)", "termination": "2 N, with SrN2 at 0.49 Å beneath it as cut"}, "method": {"name": "r²SCAN on a slab, with HSE06 for the band edges that are marked so", "program": "dft", "known_error": "In our tests on ten faces, ionisation energies were on average 0.4 eV off in HSE06 and 0.8 in r²SCAN, and up to 1.1 and 1.7 too low (MgO), and seven faces' affinities 0.3 and 0.4 eV off on average, and up to 0.9 and 1.2; the surface energy is untested."}, "notes": ["The band edges are the crystal's own, and leave out the face's states in the gap.", "The slab is bare and stoichiometric. A learned potential (PET-OMat) chose its cut and starting positions, from which r²SCAN relaxed it, with its middle held. A reconstruction may have been missed.", "The values leave out spin–orbit coupling.", "The remaining notes are on the crystal's structure and ground state.", "The gap in r²SCAN is typically 20 to 30% too narrow, by our tests."], "values": {"surface_energy_J_per_m2": 0.45, "ionisation_energy_eV": 4.46, "electron_affinity_eV": 1.43, "ionisation_energy_hse06_eV": 4.98, "electron_affinity_hse06_eV": 1.34, "gap_at_face_eV": 2.73, "filled_surface_states_above_valence_top_eV": 0.3, "tensile_surface_stress_averaged_over_directions_N_per_m": -0.1, "outer_atoms_move_out_from_slab_middle_A": {"N": -0.52}}, "structure": {"cell": {"a": 10.323, "b": 4.225, "c": 13.294, "beta": 91.24}, "sites": [["Sr", "2e", 0.0756, 0.25, 0.4038], ["Sr", "2e", 0.1944, 0.25, 0.8842], ["Sr", "2e", 0.6044, 0.25, 0.3259], ["Sr", "2e", 0.6483, 0.25, 0.8699], ["B", "2e", 0.1613, 0.25, 0.6474], ["B", "2e", 0.5836, 0.25, 0.1043], ["N", "2e", 0.053, 0.25, 0.5904], ["N", "2e", 0.2694, 0.25, 0.7056], ["N", "2e", 0.4776, 0.25, 0.1606], ["N", "2e", 0.6955, 0.25, 0.0549], ["I", "2e", 0.0792, 0.25, 0.1419], ["I", "2e", 0.6529, 0.25, 0.5966]], "relaxed_in": "r²SCAN", "starting_structure": "a measured one from the Crystallography Open Database", "slab": {"atoms": 144, "thickness_A": 19.6, "surface_cell": {"a": 13.29, "b": 13.34, "gamma": 89.0}}}, "ground_state": {"method": "r²SCAN", "program": "dft", "energy_above_hull_meV_per_atom": 0, "magnetic_order": "none"}, "notes_on_the_results": {"notes": ["The cut breaks 4.5 Sr–I (3.51 to 3.56 Å) and 4.5 Sr–N (2.50 to 2.52 Å) bonds per nm², besides 4.5 Sr–B (3.12 to 3.29 Å) contacts, for the two new faces together."]}, "run_times": {"this_property": ["The learned potential PET-OMat, first guess at the structure, which DFT may not use (24 atoms): 8 s on 4 vCPUs (Intel Xeon).", "The learned potential PET-OMat, screening and relaxations of candidate slabs, 3 runs (at most 128 atoms): from 2.3 min (1 face) to 12 min (14 faces) on 16 vCPUs (AMD EPYC), summing to 18 min.", "r²SCAN relaxation in a fixed cell, 8 runs (cell with vacuum): from 14 s (24 atoms, 8 k-points, 6 steps) to 2.7 min (144 atoms, 4 k-points, 5 steps) on 16 vCPUs (AMD EPYC), summing to 6.3 min.", "r²SCAN single point, 8 runs: from 17 s (24 atoms, 6 k-points, cell with vacuum) to 33 s (48 atoms, 3 k-points, cell with vacuum) on 4 vCPUs (AMD EPYC), summing to 3.3 min.", "r²SCAN single point, 7 runs (cell with vacuum): from 16 s (96 atoms, 1 k-point) to 72 s (144 atoms, 4 k-points) on 16 vCPUs (AMD EPYC), summing to 3.9 min.", "r²SCAN single point with band energies, 4 runs (cell with vacuum): from 45 s (48 atoms, 10 k-points, bands at 21 k-points) to 5.4 min (144 atoms, 4 k-points, bands at 14 k-points) on 16 vCPUs (AMD EPYC), summing to 8.5 min.", "r²SCAN single point with band energies, 2 runs (24 atoms, 12 k-points, bands at 1 k-point): 15 to 20 s each on 4 vCPUs (AMD EPYC).", "HSE06 single point with band energies (24 atoms, 12 k-points, bands at 1 k-point): 20 s on 32 vCPUs (AMD EPYC).", "HSE06 single point, 4 runs (cell with vacuum): from 25 s (24 atoms, 6 k-points) to 85 s (48 atoms, 3 k-points) on 16 vCPUs (AMD EPYC), summing to 3.4 min.", "Together these used 11 vCPU-hours.", "These runs were for 4 cuts of its faces together."]}}